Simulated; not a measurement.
{"material": "amorphous Hf₅₆La₄₄ oxynitride with 24% N", "family": "amorphous high-κ oxides", "design": {"base": "Hf", "second": "La", "second_percent": 44, "third": null, "third_percent": 0, "fourth": null, "fourth_percent": 0, "nitrogen": 24}, "nominal_atomic_percent": {"Hf": 21.63, "La": 16.99, "N": 14.73, "O": 46.65}, "method": "One cell of this glass, which learned potentials quenched from the melt and DFT then relaxed. One cell's values scatter about the glass's. Springs kept the hot anions from pairing. So fast a quench leaves more disorder than a real glass has, and the composition may really crystallise or unmix. VASP then calculated the cells in r²SCAN+rVV10 at one k-point, without spin. A cell counts as relaxed if no force is over 0.15 eV/Å. A learned potential proposes how the ions follow a strain or a field, and directions in which it slides are pinned. That can leave one cell's modulus a fifth too high. The moduli are Voigt's averages, an upper bound. Neighbours are counted within 1.32 times the cation's usual distance to its three nearest anions, and their means are over the cations. The mean bond length averages each kind of bond's median. The formation energy is from the elements' crystals and molecules, whose runs had their own cutoff and k-meshes, with no correction. The electrons' responses are plain r²SCAN's. The spectrum is of independent electrons on a finer mesh, with the empty bands raised by HSE06's shift. Tauc's line is fitted where α is 30,000 to 200,000 per cm, and no gap is given where it ends well below the cells' lowest transitions. The index is at 633 nm, from ε∞ in a finite field, with that spectrum's dispersion.", "check_against_measurements": {"summary": "Against measurements on dense films and bulk glasses of oxides and oxynitrides, this method's mean error, and its root-mean-square error in a change, were: density 1% low and 5% (45 cases); Young's modulus 18% low and 21% (29 cases); index 1% high and 3% (34 cases); dielectric constant κ 3% low and 37% (76 cases); Tauc gap 13% low and 23% (31 cases, and 1 with no value). Over amorphous materials of all sorts, they were 1% high and 2% for 50 bond lengths, and 1% high and 13% for 53 coordination numbers. No formation energy or thermal conductivity was compared.", "properties": {"density": {"bar": "met", "least_change_taken_as_resolved": "12%"}, "Young's modulus": {"bar": "missed, with an error in a change of 21% (23% among films), against a bar of 11% and 64% for predicting no change", "least_change_taken_as_resolved": "26%"}, "refractive index": {"bar": "missed, with an error in a change of 4.1% among films, against a bar of 3.5% and 19% for predicting no change", "least_change_taken_as_resolved": "7%"}, "dielectric constant κ": {"bar": "missed, with an error in a change of 37% (45% among films), against a bar of 15% and 90% for predicting no change", "least_change_taken_as_resolved": "57%"}, "Tauc gap": {"bar": "missed, with an error in a change of 23%, against a bar of 9% and 39% for predicting no change", "least_change_taken_as_resolved": "26%"}, "mean bond length": {"bar": "missed, with an error in a change of 2.7% among films, against a bar of 2% and 22% for predicting no change", "least_change_taken_as_resolved": "4%"}, "mean coordination number": {"bar": "missed, with an error in a change of 13% (15% among films), against a bar of 10% and 69% for predicting no change", "least_change_taken_as_resolved": "17%"}}}, "known_limit": "In the comparison with measurements, five of nine films with much La or Zr had a calculated κ of 1.6 to 1.8 times the measured one, though two of LaLuO₃ had a third too little. So a rise in κ that comes from adding either may not be real.", "atoms_in_the_cell": {"Hf": 22, "La": 17, "N": 15, "O": 47}, "density_g_per_cm3": 8.101, "youngs_modulus_gpa": 116.254, "mean_coordination": 6.308, "mean_bond_length_angstrom": 2.32, "formation_energy_ev_per_atom": -3.245, "static_dielectric_constant": 24.105, "refractive_index": 2.254, "tauc_gap_ev": 3.461, "bulk_modulus_gpa": 114.771, "shear_modulus_gpa": 43.666, "electronic_dielectric_constant": 4.837, "hse06_gap_between_levels_at_gamma_ev": 3.554, "failures": [], "structure_from_the_learned_potential": {"cubic_cell_side_angstrom": 11.443, "positions_angstrom": {"Hf": [[10.173, 3.408, 10.699], [4.052, 0.596, 1.0], [1.287, 6.376, 6.625], [1.371, 2.184, 0.889], [6.243, 1.857, 3.292], [0.471, 4.978, 2.047], [4.156, 7.5, 9.448], [3.376, 0.291, 4.231], [5.876, 9.734, 3.58], [6.361, 3.267, 6.106], [8.804, 2.186, 8.113], [9.347, 10.052, 2.282], [1.373, 10.481, 1.734], [5.974, 5.794, 3.942], [6.864, 7.696, 0.665], [4.062, 2.308, 9.558], [8.189, 4.783, 2.091], [0.876, 8.746, 4.347], [0.59, 1.307, 3.967], [4.112, 4.875, 7.523], [9.533, 1.857, 2.029], [10.805, 8.868, 7.801]], "La": [[10.016, 4.084, 4.797], [6.68, 5.145, 10.003], [7.534, 8.926, 8.85], [4.541, 4.125, 1.128], [2.669, 10.457, 9.679], [4.472, 8.045, 6.279], [8.966, 0.251, 5.268], [5.439, 0.075, 7.124], [10.317, 7.486, 0.013], [1.213, 2.541, 7.343], [10.585, 11.3, 10.292], [3.327, 7.661, 1.297], [1.574, 5.641, 10.068], [9.606, 5.552, 8.085], [8.615, 8.075, 5.115], [7.134, 1.473, 11.04], [3.047, 4.287, 4.209]], "N": [[6.662, 5.766, 1.206], [3.181, 2.273, 11.433], [8.089, 5.602, 4.036], [8.258, 2.251, 3.63], [1.496, 10.688, 4.221], [7.822, 10.177, 3.759], [5.184, 5.112, 5.741], [2.24, 0.929, 2.38], [2.926, 6.616, 7.929], [10.696, 2.359, 8.876], [5.725, 3.765, 3.368], [11.272, 2.874, 2.796], [4.923, 0.026, 2.885], [5.332, 3.115, 7.81], [8.612, 3.221, 0.736]], "O": [[4.449, 10.238, 5.214], [2.398, 4.525, 6.372], [8.354, 0.54, 9.226], [8.578, 8.496, 1.264], [4.026, 5.933, 10.883], [0.723, 5.415, 3.975], [10.936, 1.842, 5.621], [10.454, 5.364, 10.172], [9.701, 9.991, 6.573], [8.317, 3.516, 9.477], [4.161, 6.036, 2.906], [11.334, 7.858, 5.989], [6.102, 7.852, 4.557], [7.465, 1.349, 6.685], [0.568, 3.914, 0.077], [5.596, 8.65, 1.936], [4.283, 9.275, 8.327], [3.18, 0.973, 8.266], [1.103, 6.455, 0.806], [9.792, 9.117, 9.585], [2.77, 3.774, 8.901], [5.609, 3.268, 10.563], [5.263, 1.624, 5.162], [10.388, 8.854, 3.628], [6.675, 9.641, 6.875], [10.801, 1.712, 0.3], [10.996, 9.833, 0.922], [5.736, 8.281, 10.55], [8.859, 7.579, 7.446], [8.09, 7.043, 10.439], [2.525, 8.15, 10.426], [2.348, 7.587, 5.278], [10.471, 0.205, 3.133], [2.281, 3.926, 2.016], [4.911, 0.437, 10.485], [3.178, 10.13, 0.864], [8.342, 3.795, 6.719], [0.21, 6.996, 8.374], [0.589, 10.271, 8.562], [2.302, 1.912, 5.017], [1.587, 8.575, 2.484], [9.974, 5.636, 1.693], [5.668, 1.892, 1.344], [11.285, 4.793, 6.726], [1.297, 0.178, 11.37], [5.54, 6.317, 8.353], [8.642, 0.18, 1.08]]}}, "structure_relaxed_by_dft": {"cubic_cell_side_angstrom": 11.412, "positions_angstrom": {"Hf": [[10.152, 3.39, 10.671], [4.066, 0.582, 0.975], [1.281, 6.344, 6.602], [1.385, 2.18, 0.907], [6.255, 1.874, 3.25], [0.459, 4.951, 2.038], [4.17, 7.495, 9.431], [3.368, 0.324, 4.223], [5.84, 9.718, 3.573], [6.37, 3.271, 6.088], [8.823, 2.142, 8.053], [9.314, 10.024, 2.262], [1.384, 10.437, 1.727], [5.93, 5.828, 3.969], [6.845, 7.668, 0.665], [4.055, 2.312, 9.521], [8.03, 4.643, 2.156], [0.863, 8.709, 4.337], [0.56, 1.279, 3.995], [4.105, 4.86, 7.517], [9.524, 1.83, 1.999], [10.796, 8.835, 7.798]], "La": [[9.993, 4.098, 4.752], [6.739, 5.127, 9.995], [7.526, 8.962, 8.811], [4.531, 4.134, 1.108], [2.673, 10.441, 9.65], [4.425, 8.053, 6.269], [8.926, 0.204, 5.281], [5.404, 0.118, 7.114], [10.262, 7.443, 0.048], [1.238, 2.494, 7.318], [10.562, 11.25, 10.273], [3.306, 7.63, 1.291], [1.567, 5.642, 10.041], [9.566, 5.545, 8.042], [8.58, 8.025, 5.093], [7.122, 1.487, 10.957], [3.015, 4.287, 4.208]], "N": [[6.65, 5.717, 1.113], [3.177, 2.248, 11.397], [8.042, 5.627, 4.078], [8.261, 2.358, 3.577], [1.485, 10.649, 4.201], [7.778, 10.189, 3.718], [5.141, 5.072, 5.713], [2.257, 0.915, 2.381], [2.934, 6.615, 7.895], [10.692, 2.313, 8.865], [5.826, 3.819, 3.236], [11.268, 2.832, 2.789], [4.914, 0.044, 2.88], [5.325, 3.084, 7.785], [8.58, 3.195, 0.709]], "O": [[4.411, 10.237, 5.205], [2.384, 4.503, 6.382], [8.309, 0.479, 9.14], [8.551, 8.413, 1.332], [3.988, 5.94, 10.861], [0.756, 5.394, 3.978], [10.859, 1.812, 5.624], [10.374, 5.345, 10.154], [9.716, 9.995, 6.597], [8.292, 3.399, 9.458], [4.133, 6.041, 2.917], [11.288, 7.826, 5.977], [6.088, 7.856, 4.587], [7.424, 1.376, 6.616], [0.579, 3.915, 0.076], [5.568, 8.588, 1.959], [4.323, 9.266, 8.311], [3.137, 0.995, 8.211], [1.048, 6.452, 0.809], [9.792, 9.074, 9.585], [2.771, 3.787, 8.905], [5.584, 3.286, 10.515], [5.232, 1.708, 5.097], [10.334, 8.849, 3.641], [6.707, 9.71, 6.822], [10.79, 1.712, 0.301], [10.962, 9.789, 0.924], [5.721, 8.309, 10.536], [8.834, 7.585, 7.422], [8.062, 7.068, 10.408], [2.522, 8.145, 10.374], [2.341, 7.556, 5.266], [10.41, 0.201, 3.136], [2.286, 3.907, 2.017], [4.894, 0.44, 10.403], [3.188, 10.083, 0.874], [8.348, 3.784, 6.723], [0.214, 6.96, 8.357], [0.609, 10.239, 8.543], [2.265, 1.907, 5.038], [1.561, 8.534, 2.474], [9.909, 5.471, 1.811], [5.674, 1.866, 1.313], [11.236, 4.781, 6.703], [1.305, 0.159, 11.343], [5.538, 6.292, 8.347], [8.623, 0.165, 1.026]]}}, "run_times": ["melt and quench on the learned potential PET-MAD-S 1.6 (with VASP's single points, to correct its pressure), 6 runs (101 atoms): 7,033 to 10,905 s each on 4 vCPUs (AMD EPYC).", "r²SCAN+rVV10 relaxation in VASP, 6 runs (101 atoms): 671 to 7,266 s each on 16 vCPUs (AMD EPYC, Intel Xeon).", "r²SCAN response to a field in VASP, 4 runs (101 atoms): 1,597 to 3,235 s each on 16 vCPUs (AMD EPYC, Intel Xeon).", "r²SCAN+rVV10 force constants in VASP, 4 runs (101 atoms): 789 to 1,309 s each on 16 vCPUs (AMD EPYC, Intel Xeon).", "r²SCAN+rVV10 elastic constants in VASP, 6 runs (101 atoms): 1,544 to 8,328 s each on 16 vCPUs (AMD EPYC, Intel Xeon).", "HSE06 levels in VASP, 4 runs (101 atoms): 378 to 505 s each on 16 vCPUs (AMD EPYC, Intel Xeon).", "r²SCAN optical spectrum in VASP, 4 runs (101 atoms): 919 to 1,739 s each on 16 vCPUs (AMD EPYC, Intel Xeon)."]}